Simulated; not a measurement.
{"formula": "Cu2WO4", "space_group": "P-1", "property": "point defect", "of": {"defect": "Nb on W's site", "site": ["W", "2i", 0.3475, 0.638, 0.7747]}, "method": {"name": "r²SCAN supercell at one k-point, searched from several starting structures in PBEsol, relaxed in VASP, given its energies by single points in our DFT code, corrected for its size, and set against HSE06's band edges", "program": "VASP 6.6.1 for the supercells' structures, with our DFT code for their energies, our DFT code for the band edges and the permittivity, and pydefect 0.10.1 for the correction", "known_error": "Twenty-four acceptors' levels were 0.26 eV from measured ones on average, and mostly too deep, and localised holes were up to 0.8 eV too deep; formation energies were 0.5 eV off for Schottky and Frenkel pairs, nearly all in halides, and a like calculation of neutral oxygen vacancies was 0.8 eV off. All those tests but the oxygen vacancies' had VASP's energies for the supercells, and not our DFT code's. The cells weren't relaxed again in our DFT code, which would usually change the energies only slightly."}, "notes": ["Where Nb has a partly filled d or f shell, its levels are less sure, since r²SCAN misplaces such a shell.", "Only the nearest neighbours are listed, so longer bonds may be left out.", "The remaining notes are on the crystal's structure and ground state.", "r²SCAN binds monovalent Cu in oxides too weakly against divalent Cu and the metal, by about 0.1 eV for each Cu atom in our test against measurement. So it makes Cu₂O unstable against CuO and Cu, though the real one is stable.", "r²SCAN puts Cu's and Ag's filled d levels too high, so such a compound's gap is typically 0.8 to 1.5 eV too narrow, and can close."], "caution": "Some of these results are doubtful; see the notes after them.", "structure": {"cell": {"a": 5.861, "b": 7.89, "c": 8.142, "alpha": 110.19, "beta": 95.1, "gamma": 93}, "sites": [["Cu", "1a", 0, 0, 0], ["Cu", "1b", 0, 0, 0.5], ["Cu", "2i", 0.1283, 0.3617, 0.0481], ["Cu", "2i", 0.143, 0.2423, 0.3368], ["Cu", "2i", 0.2193, 0.7041, 0.4013], ["W", "2i", 0.3475, 0.638, 0.7747], ["W", "2i", 0.4913, 0.072, 0.8201], ["O", "2i", 0.1341, 0.6645, 0.6025], ["O", "2i", 0.1389, 0.5415, 0.8754], ["O", "2i", 0.2493, 0.0652, 0.6696], ["O", "2i", 0.2801, 0.8215, 0.2472], ["O", "2i", 0.2921, 0.9226, 0.9488], ["O", "2i", 0.4196, 0.2871, 0.0086], ["O", "2i", 0.4342, 0.1735, 0.2867], ["O", "2i", 0.489, 0.4536, 0.658]], "relaxed_in": "r²SCAN", "starting_structure": "a calculated one from the Materials Project"}, "values": {"host_band_gap_eV": 2.34, "stable_charges": [0, -1], "further_charges_may_be_stable": true, "transition_levels": [{"charges": "0/-1", "above_valence_band_eV": 0.59, "below_conduction_band_eV": 1.75}], "formation_energy_with_fermi_level_at_valence_band_top_eV": {"0": 0.5, "-1": 1.08}, "formation_energy_with_fermi_level_in_mid_gap_eV": -0.09, "growth_for_these_energies": {"favours_the_defect": "most", "chemical_potentials_from_elements_at_0_K_eV": {"Nb": -6.27, "W": -4.63}, "in_equilibrium_with": ["the phases into which the crystal would decompose, in its place", "elemental Cu", "solid CuO from the Materials Project", "solid Nb₁₂WO₃₃ from the Materials Project"]}, "unpaired_electrons": {"0": 1, "-1": 0}}, "ground_state": {"method": "r²SCAN", "program": "our DFT code", "energy_above_hull_meV_per_atom": 54, "magnetic_order": "none"}, "notes_on_the_results": {"notes": ["Charges from +1 to −1 were calculated, in a supercell of 84 atoms whose images lie 10.1 Å apart. There, at one mean-value k-point, away from Γ, VASP relaxed seven defect structures with PBEsol, and then, with r²SCAN, the best at each charge that the defect held. A relaxation stops, often at its first step in the second functional, once it is predicted to gain under 4 meV more in the first or 8 meV in the second, and that gain is counted. One that runs out of steps may have up to 50 meV left. The size correction (after Kumagai and Oba) uses a static permittivity of 10.8 to 12.5 by axis. Of two sites it is on the one that is lowest at a charge of −1, by 0.01 eV in PBEsol. Its other charges were started only there, and on another site its levels may differ.", "Aligned by the mean electrostatic potential, HSE06's valence-band top lies 0.76 eV below r²SCAN's, and its conduction-band bottom 0.28 eV above r²SCAN's, whose gap is 1.29 eV with the supercell's settings. These values leave out spin–orbit coupling, which narrows the ground state's gap by 0.05 eV. Unless it is said below, a deep level stays put while those edges move, so its depth changes by that edge's shift.", "The formation energies and levels are from single points in our DFT code with r²SCAN, at the same k-point, on the structures that VASP relaxed: the perfect cell's and the defect's at charges of +1, 0 and −1, and also as the trapped hole distorts it. The elements' energies are our DFT code's too, as the chemical potentials are. The structures, the spins, the orbitals that decide which states count and the relaxation that follows a capture are VASP's. So are r²SCAN's own gap and band edges above.", "At the level (0/−1) the hole is localised on and around one Cu (one with 3 O neighbours), though it is at the point of spreading. Its energy is taken from the orbital that it empties, in the distorted cell with that orbital filled, since r²SCAN would spread it out, and moves with the valence-band top from r²SCAN to HSE06. In our tests holes that spread this far over their neighbours came out 0.2 to 0.3 eV too deep in a cell of the usual size. It isn't known whether the defect can turn positive, since no starting structure put a second hole into the first one's distortion.", "At a charge of −1, it has 4 O at 1.80 to 2.13 Å, where W had 4 O at 1.74 to 2.02 Å. At a charge of 0 the defect has the localised hole. 39% of its orbital is on one Cu, with 31% in all on two more Cu, up to 5.2 Å away. The first Cu's 3 bonds to O, of 1.86 to 2.04 Å, shorten by between 0.00 and 0.06 Å.", "These energies put the crystal 54 meV per atom above its competing phases of other formulas, so it is taken as level with them, which narrows the chemical potentials' range or fixes them.", "The following capture's numbers are only for information, and aren't settled, since the carrier is loosely trapped, and in GaN such a one's emission came out 0.8 eV too low. At a charge of 0 the defect can capture an electron from the conduction-band bottom, which frees 1.75 eV. The atoms then move, by 2.4 amu^½ Å in mass-weighted distance, and give 0.23 eV to phonons, so the emission peaks at 1.52 eV. Of that relaxation, 0.12 eV is the correction for the cell's size, mostly for the ions' polarisation beyond it. The motion and its forces are only those within the cell. By the forces that set off that motion, the phonons' mean energy is 60 meV, and so the Huang–Rhys factor is 3.8. That makes the band 0.28 eV wide at half its height in the cold, and 0.30 eV at 300 K. The two states' parabolas cross 2.5 eV up, which is the classical barrier to capture without light. Any error in HSE06's gap passes into these energies.", "O₂ is taken as no richer than at 1000 K and 1 bar, and all else is at 0 K. With the Fermi level less than 1.25 eV below the conduction-band bottom its energy is below zero, so it would form until it had pushed the Fermi level back. No growth is in equilibrium with so unstable a crystal. Its own atoms' chemical potentials are on average 0.05 eV higher than those that are used, and one element's may be several times that, which would shift the formation energies, but not the levels.", "The remaining notes are on the crystal's structure and ground state.", "Learned potentials relaxed some other structures of this formula and put them higher, and DFT didn't calculate them, so one may still be lower."]}, "run_times": {"this_property": ["Our DFT code, r²SCAN single point (28 atoms, 36 k-points): 11 s on 16 vCPUs (AMD EPYC).", "Our DFT code, r²SCAN single point, 5 runs (84 atoms, 1 k-point): from 38 s to 89 s (spin-polarised) on 4 vCPUs (Intel Xeon), summing to 4.6 min.", "Our DFT code, HSE06 single point with band energies (28 atoms, 48 k-points, bands at 4 k-points): 4.4 min on 32 vCPUs (AMD EPYC).", "Our DFT code, r²SCAN single point with band energies (28 atoms, 60 k-points, bands at 4 k-points): 11 s on 16 vCPUs (AMD EPYC).", "Our DFT code, r²SCAN single point with band energies (28 atoms, 60 k-points, bands at 13 k-points): 63 s on 4 vCPUs (Intel Xeon).", "Our DFT code, r²SCAN DFPT Γ-point phonons, permittivity and Born charges with their ground state (28 atoms, 72 k-points, further k-points of its own for the field's response): 3.0 min on 16 vCPUs (AMD EPYC).", "pydefect, finite-size charge corrections, 15 runs: 2 to 5 s each on 4 vCPUs (AMD EPYC), summing to 43 s.", "Its runs, timed or not, include those on the perfect crystal, and any on an element, but not those behind its hull of competing phases."]}}